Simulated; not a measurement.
{"formula": "CsYGeI6", "space_group": "P312", "property": "orbital make-up of the electronic states", "method": {"name": "r²SCAN+rVV10, with Löwdin's projections of the states", "program": "our DFT code", "known_error": "In our tests on 61 crystals, our DFT code and VASP agreed within 0.05 eV on a centre and 1 point on a share nine times in ten, but another choice of orbitals often changes a share by 10 to 60% of itself, and typically moves a centre by 0.1 eV, or by 0.3 for an early metal's d and 0.7 for a metal's p."}, "notes": ["Our DFT code projects the states on free atoms' orbitals, made orthogonal by Löwdin's method, and our own script averages over energy, so counts and shares are approximate.", "A shell's centre is the mean energy of the middle 80% of its filled states, over all its element's atoms, and its marks are the means around their 10% and 90% points. Its count includes its share of the bonds, so a formally empty shell has one too.", "Energies are from the valence-band top, and states are counted down to −17 eV. A shell may have gaps between its marks, so its centre is a mean and needn't be a level. Weight in a distant band can pull a mark far out, and the centre too.", "The shares of the highest filled and the lowest empty state are means over any states that are degenerate with them. Those within 0.3 eV can differ, since a flatter band nearby can outweigh that state.", "The rest of the states lies in shells that aren't named, such as most elements' outer s, or in no orbital, as between the atoms. Most metals' empty p shells aren't projected on, so their neighbours' counts and shares take in part of that weight.", "The empty d shell of Cs isn't projected on, so the other atoms' shares take in part of that weight.", "The d shell of Y is wide enough to take in part of the neighbours' states, so its weight in the filled states can be too high.", "These states are calculated without spin–orbit coupling, which would split Cs 5p and I 5p.", "The remaining notes are on the crystal's structure and ground state.", "The gap of a halide in r²SCAN+rVV10 is typically 25 to 35% too narrow, by our tests.", "With spin–orbit coupling a gap in r²SCAN+rVV10 is usually too narrow, so it needn't be nearer the real one than the gap without."], "structure": {"cell": {"a": 7.715, "c": 8.451}, "sites": [["Cs", "1a", 0, 0, 0], ["Y", "1d", "1/3", "2/3", 0.5], ["Ge", "1f", "2/3", "1/3", 0.5], ["I", "6l", 0.368, 0.003, 0.7059]], "relaxed_in": "r²SCAN+rVV10", "starting_structure": "a calculated one from the Alexandria database"}, "values": {"filled_shells": {"Cs 5p": {"electrons_per_atom": 6.0, "centre_eV": -7.61, "lower_mark_eV": -7.7, "upper_mark_eV": -7.5}, "Y 4d": {"electrons_per_atom": 1.8, "centre_eV": null, "lower_mark_eV": null, "upper_mark_eV": -1.0}, "Ge 4s": {"electrons_per_atom": 2.0, "centre_eV": -6.05, "lower_mark_eV": -9.2, "upper_mark_eV": 0.0}, "Ge 4p": {"electrons_per_atom": 1.8, "centre_eV": null, "lower_mark_eV": null, "upper_mark_eV": -1.7}, "I 5p": {"electrons_per_atom": 5.3, "centre_eV": -1.48, "lower_mark_eV": -2.8, "upper_mark_eV": -0.5}}, "shares_within_0.3_eV_of_the_valence_band_top_percent": {"I 5p": 77, "Ge 4s": 19, "Y 4d": 3, "the rest": 1}, "shares_within_0.3_eV_of_the_conduction_band_bottom_percent": {"Y 4d": 55, "Ge 4p": 28, "I 5p": 10, "the rest": 7}, "shares_of_the_highest_filled_state_percent": {"I 5p": 78, "Ge 4s": 18, "Y 4d": 2, "the rest": 1}, "shares_of_the_lowest_empty_state_percent": {"Y 4d": 41, "Ge 4p": 41, "I 5p": 10, "the rest": 9}}, "ground_state": {"method": "r²SCAN+rVV10", "program": "our DFT code", "energy_above_hull_meV_per_atom": 48, "magnetic_order": "none"}, "notes_on_the_results": {"notes": ["Part of Y 4d lies far down, among the s bands, which pull its lower mark down to −10.0 eV, and can pull its centre too, which comes out at −2.49 eV, so neither is given as a value.", "Part of Ge 4p lies far down, among the s bands, which pull its lower mark down to −10.9 eV, and can pull its centre too, which comes out at −3.45 eV, so neither is given as a value.", "The highest energy at which Cs 5p holds most of the states is −7.54 eV, and the next band begins 0.35 eV above that."]}, "run_times": {"this_property": ["Our DFT code, r²SCAN+rVV10 single point with density of states (9 atoms, 48 k-points, 567-point k-mesh for the density of states): 19 s on 16 vCPUs (AMD EPYC)."]}}